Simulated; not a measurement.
{"property": "core-level binding energies and their shifts (XPS)", "surface": "W(110), with half a layer of O in threefold hollows (2×1)", "species": "What this step leaves on the surface.", "step": "Dissociative adsorption, on W(110), with half a layer of O in threefold hollows (2×1): TiCl₄ dissociates at its bond to Cl", "equation": "TiCl₄ → TiCl₃* + Cl*", "notation": "A star marks what is bound to the surface.", "molecules": ["TiCl₄, titanium tetrachloride"], "structure_from": "r²SCAN+rVV10 in our DFT code relaxed it, after a search with a learned potential. In that functional the step's energy is -2.61 eV, where a negative one is downhill. That doesn't show that the step occurs, and the product may have lower forms.", "series": ["Core levels after a step on several surfaces: TiCl₄ dissociates at its bond to Cl, changing the surface", "Core levels after a step on W(110), with half a layer of O in threefold hollows (2×1): MCl₄ dissociates at its bond to Cl, changing the central atom M", "Core levels after a step on W(110), with half a layer of O in threefold hollows (2×1): TiL₄ dissociates at its bond to L, changing the ligand L"], "slab": "The slab was cut from the bulk crystal, with 4 atomic layers. The lowest 2 are held at the bulk's places. Here its cell has 64 W, 8 O, Ti and 4 Cl in all, on 1.13 nm², which makes 0.88 of the added species per nm².", "definition": "A binding energy is the energy that takes one electron out of that atom's core shell, with the other electrons relaxed and the nuclei held, as in the main line of an X-ray photoelectron spectrum (XPS). It counts from the Fermi level. For a shift from a gas, the clean face's work function is added. A shift is this line less the other, so that a positive one is a higher binding energy. Its initial-state part is the change in the depth of the shell's Kohn–Sham level without a hole, and its final-state part is the rest, which is negative where the hole is better screened. Satellites, multiplets and vibrations are left out.", "method": "Plane-wave PAW DFT in VASP 6.6.1, in r²SCAN, RPBE and PBEsol, all on that one structure, with a cutoff of 450 eV, real-space projectors, Gaussian smearing of 0.15 eV, a Γ-centred 3×3 mesh, and the Coulomb kernel cut off across the vacuum. The PAW files are W_sv_GW, O, Ti_sv and Cl_GW. Each energy is the difference of two self-consistent total energies, with and without the hole (ΔSCF). The hole is spherical and has no spin, and the rest of the core is frozen. The runs have no spin. The electron goes to the Fermi level. Our own classical correction, for a charge and its mirror image with the calculated dipole, takes out the repulsion of the hole's periodic images. Charges are Bader's, from critic2, and count the hole's own. They're only a rough guide to a shift, since a hole makes its atom's basin swell, and the border between two atoms of one element moves easily. So a species' gain of Bader electrons overstates what the hole draws from the slab, most of all where its atom is bonded to the surface. A bond here is a distance within about 0.4 Å of the sum of two covalent radii.", "scale": "The calculation gives only differences, so each functional is made to match one measured line of each element, which no shift depends on: Ti 2p3/2 at 453.8 eV from the Fermi level in titanium (as given by the X-Ray Data Booklet); Cl 2p3/2 at 207.39 eV in HCl gas (as given by Beach, 1985); W 4f7/2 at 31.4 eV from the Fermi level in tungsten (as given by the X-Ray Data Booklet); O 1s at 539.9 eV in H2O gas (as given by Ozaki et al., 2016).", "known_errors": "Our lab check was on faces of metals, clean and with atoms or small molecules. r²SCAN missed 19 measured shifts of the substrate's own top atoms by 0.07 eV on average, or 20% of their mean size (RPBE by 0.06 eV and PBEsol by 0.06 eV), and by 0.1 at most, and had the right sign in 15 of the 15 of 0.2 eV or more. It missed 34 binding energies by 0.20 eV on average, or 0.05% (RPBE by 0.26 eV and PBEsol by 0.27 eV), and by 0.7 at most. In a change of those from one species or surface to another it missed by 0.29 eV, or 23% of the changes' mean size. That met our own marks. It had no case like this one, with such a species on this sort of substrate, so these values' errors may be larger. A transition metal's own line in a compound is less sure: r²SCAN missed 6 measured shifts of Ti, Cr, Fe and Co between gases by 0.45 eV on average, or 18% (HSE06 by 0.30 eV). The scale of Ti is set in a metallic crystal, and carries over to other materials less well. On such scales r²SCAN's binding energies of gases were off from measurements by -0.1 to +0.1 eV for Sn, -1.2 to -0.3 eV for Ti, -1.1 to -0.3 eV for Cr, +0.3 to +0.4 eV for Fe and +0.2 to +0.9 eV for Co (at most 0.3%), and no other element was tested. A distance between such a line and another element's has that error too, and shifts between like compounds should be surer. On the molecules by which we chose the PAW files, r²SCAN's shifts differed on average from those of all-electron PySCF, whose whole core relaxes, by 0.09 eV for Ti (3%; 3 molecules; 0.10 eV in the final-state part alone), 0.09 eV for Cl (3%; 7 molecules; 0.03 eV in the final-state part alone), 0.07 eV for W (1%; 4 molecules; 0.03 eV in the final-state part alone) and 0.03 eV for O (2%; 8 molecules; 0.05 eV in the final-state part alone). In tests on Al, Cu or Ru, a line moved by 0.02 eV on average and 0.07 at most with the holes twice as far apart, at the same coverage (6 holes, in PBEsol); by 0.01 eV on average and 0.02 at most with a finer k-mesh (6 holes, in PBEsol); by 0.04 eV on average and 0.14 at most with a cutoff of 600 eV and exact projectors (6 holes, in r²SCAN). At the top of a tall species the holes' distance moved one by 0.11 eV. No thicker slab of a metal was tested. No shift of a surface species from a free molecule was checked against measurements, and such a one also has the error of the face's vacuum level. The lines are for this coverage, and include the field of the species in the other cells. In three PBEsol tests outside metals, a quarter of the coverage moved a line by 0.14 to 0.37 eV, or 14 to 27% of the species' change to the vacuum level. A line also depends on its structure: bonds 0.02 Å shorter moved one molecule's Hf 4f by 0.22 eV.", "substrate": {"about": "Its own lines are of a hole in a supercell of 64 atoms of the bulk crystal, at the slab's calculated lattice. The scales' crystals have lattices of their own, so even a pure metal's line can differ a little from the one that sets its scale.", "binding_energy_eV": {"W 4f7/2": {"r²SCAN": 31.39, "RPBE": 31.39, "PBEsol": 31.39}}, "clean_face's_work_function_eV": {"r²SCAN": 5.08, "RPBE": 4.87, "PBEsol": 5.15}, "work_function_with_the_species_in_r²SCAN_eV": 5.32}, "lines": [{"line": "Ti 2p3/2", "atom": "Ti1", "which_is": "Ti in Cl3Ti, bonded to 3 Cl, and to 2 O of the surface", "atoms_like_it_with_itself": 1, "bond_lengths_ang": {"Cl": [2.22, 2.37, 2.57], "surface O": [1.87, 1.96]}, "height_over_the_clean_face's_outermost_heavy_atom_ang": 1.2, "doubt": "So cases with and without spin compare poorly.", "binding_energy_eV": {"RPBE": 455.46, "PBEsol": 455.43}, "shifts": [{"from": "free TiCl4's Ti bonded to 4 Cl", "eV": {"RPBE": -4.26, "PBEsol": -3.98}, "initial-state_part_in_r²SCAN_eV": -0.57, "final-state_part_in_r²SCAN_eV": -3.74}], "in_r²SCAN": {"bader_charge_without_and_with_the_hole_e": [1.92, 1.55], "species'_gain_of_bader_electrons_with_the_hole": 1.24, "correction_for_the_hole's_images_already_included_eV": 0.0}}, {"line": "Cl 2p3/2", "atom": "Cl2", "which_is": "Cl, bonded to 3 W of the surface", "atoms_like_it_with_itself": 1, "bond_lengths_ang": {"surface W": [2.48, 2.62, 2.7]}, "height_over_the_clean_face's_outermost_heavy_atom_ang": 0.8, "binding_energy_eV": {"r²SCAN": 199.05, "RPBE": 199.11, "PBEsol": 199.15}, "shifts": [{"from": "free TiCl4's Cl bonded to Ti", "eV": {"r²SCAN": -1.89, "RPBE": -1.93, "PBEsol": -1.73}, "initial-state_part_in_r²SCAN_eV": 0.74, "final-state_part_in_r²SCAN_eV": -2.63}], "in_r²SCAN": {"bader_charge_without_and_with_the_hole_e": [-0.55, -0.04], "species'_gain_of_bader_electrons_with_the_hole": 0.55, "correction_for_the_hole's_images_already_included_eV": -0.01}}, {"line": "Cl 2p3/2", "atom": "Cl3", "which_is": "Cl in Cl3Ti, bonded to Ti, and to 2 W of the surface", "atoms_like_it_with_itself": 1, "bond_lengths_ang": {"Ti": [2.57], "surface W": [2.55, 2.77]}, "height_over_the_clean_face's_outermost_heavy_atom_ang": 1.1, "binding_energy_eV": {"r²SCAN": 198.85, "RPBE": 198.88, "PBEsol": 198.93}, "shifts": [{"from": "free TiCl4's Cl bonded to Ti", "eV": {"r²SCAN": -2.09, "RPBE": -2.15, "PBEsol": -1.95}, "initial-state_part_in_r²SCAN_eV": 0.44, "final-state_part_in_r²SCAN_eV": -2.53}], "in_r²SCAN": {"bader_charge_without_and_with_the_hole_e": [-0.59, -0.04], "species'_gain_of_bader_electrons_with_the_hole": 0.59, "correction_for_the_hole's_images_already_included_eV": -0.01}}, {"line": "Cl 2p3/2", "atom": "Cl4", "which_is": "Cl in Cl3Ti, bonded to Ti, and to W of the surface", "atoms_like_it_with_itself": 1, "bond_lengths_ang": {"Ti": [2.37], "surface W": [2.52]}, "height_over_the_clean_face's_outermost_heavy_atom_ang": 1.4, "binding_energy_eV": {"r²SCAN": 198.94, "RPBE": 198.96, "PBEsol": 198.98}, "shifts": [{"from": "free TiCl4's Cl bonded to Ti", "eV": {"r²SCAN": -2.0, "RPBE": -2.08, "PBEsol": -1.9}, "initial-state_part_in_r²SCAN_eV": 0.42, "final-state_part_in_r²SCAN_eV": -2.42}], "in_r²SCAN": {"bader_charge_without_and_with_the_hole_e": [-0.58, -0.03], "species'_gain_of_bader_electrons_with_the_hole": 0.6, "correction_for_the_hole's_images_already_included_eV": -0.01}}, {"line": "Cl 2p3/2", "atom": "Cl5", "which_is": "Cl in Cl3Ti, bonded to Ti", "atoms_like_it_with_itself": 1, "bond_lengths_ang": {"Ti": [2.22]}, "height_over_the_clean_face's_outermost_heavy_atom_ang": 3.3, "binding_energy_eV": {"r²SCAN": 198.25, "RPBE": 198.3, "PBEsol": 198.3}, "shifts": [{"from": "free TiCl4's Cl bonded to Ti", "eV": {"r²SCAN": -2.69, "RPBE": -2.74, "PBEsol": -2.58}, "initial-state_part_in_r²SCAN_eV": -0.76, "final-state_part_in_r²SCAN_eV": -1.93}], "in_r²SCAN": {"bader_charge_without_and_with_the_hole_e": [-0.57, 0.03], "species'_gain_of_bader_electrons_with_the_hole": 0.74, "correction_for_the_hole's_images_already_included_eV": -0.13}}, {"line": "W 4f7/2", "atom": "W6", "which_is": "surface W bonded to O and 10 W, and to Cl of the species", "atoms_like_it_with_itself": 4, "bond_lengths_ang": {"O": [2.54], "W": "2.58 to 3.30", "species Cl": [2.52]}, "height_over_the_clean_face's_outermost_heavy_atom_ang": -1.1, "binding_energy_eV": {"r²SCAN": 31.53, "RPBE": 31.51, "PBEsol": 31.51}, "shifts": [{"from": "the substrate's own line", "eV": {"r²SCAN": 0.14, "RPBE": 0.12, "PBEsol": 0.12}, "initial-state_part_in_r²SCAN_eV": 0.32, "final-state_part_in_r²SCAN_eV": -0.18}], "in_r²SCAN": {"bader_charge_without_and_with_the_hole_e": [0.33, -0.23], "range_of_the_like_atoms'_initial-state_shifts_from_this_one_eV": [-0.11, 0.15], "correction_for_the_hole's_images_already_included_eV": 0.0}}, {"line": "O 1s", "atom": "O7", "which_is": "surface O bonded to 3 W, and to Ti of the species", "atoms_like_it_with_itself": 2, "bond_lengths_ang": {"W": [2.04, 2.15, 2.54], "species Ti": [1.87]}, "height_over_the_clean_face's_outermost_heavy_atom_ang": 0.3, "binding_energy_eV": {"r²SCAN": 531.16, "RPBE": 531.16, "PBEsol": 531.37}, "in_r²SCAN": {"bader_charge_without_and_with_the_hole_e": [-1.18, -0.79], "range_of_the_like_atoms'_initial-state_shifts_from_this_one_eV": [0.0, 0.19], "correction_for_the_hole's_images_already_included_eV": 0.0}}, {"line": "W 4f7/2", "atom": "W8", "which_is": "surface W bonded to 2 O and 10 W, and to Cl of the species", "atoms_like_it_with_itself": 2, "bond_lengths_ang": {"O": [1.99, 2.12], "W": "2.61 to 3.19", "species Cl": [2.77]}, "height_over_the_clean_face's_outermost_heavy_atom_ang": -1.1, "binding_energy_eV": {"r²SCAN": 31.86, "RPBE": 31.83, "PBEsol": 31.82}, "shifts": [{"from": "the substrate's own line", "eV": {"r²SCAN": 0.47, "RPBE": 0.44, "PBEsol": 0.43}, "initial-state_part_in_r²SCAN_eV": 0.56, "final-state_part_in_r²SCAN_eV": -0.09}], "in_r²SCAN": {"bader_charge_without_and_with_the_hole_e": [0.75, 0.2], "range_of_the_like_atoms'_initial-state_shifts_from_this_one_eV": [0.0, 0.08], "correction_for_the_hole's_images_already_included_eV": 0.0}}], "agreement_of_the_functionals": {"shifts_whose_sign_they_agree_on": 7, "shifts_whose_sign_they_disagree_on": 0, "their_mean_span": "0.16 eV, or 8% of the shifts' mean size"}, "clean_face's_top_atoms'_binding_energies_in_r²SCAN_eV": ["O bonded to 3 W, 0.0 Å deep: 530.49", "W bonded to 2 O and 10 W, 1.1 Å deep: 31.77", "W bonded to O and 10 W, 1.2 Å deep: 31.50", "W bonded to 14 W, 3.4 Å deep: 31.40"], "structure": {"about": "In Å, with z along the outward normal. The atoms with lines are numbered, and the rest of the species and the slab's nearest atoms follow.", "cell_ang": [[10.951, 0.0, 0.0], [-3.65, 10.325, 0.0], [0.0, 0.0, 22.0]], "atoms": ["Ti1 0.00 0.00 0.00", "Cl2 3.05 1.66 -0.38", "Cl3 -2.39 0.94 -0.08", "Cl4 -1.01 -2.14 0.14", "Cl5 0.34 0.61 2.11", "W6 -0.52 -1.90 -2.32", "O7 1.36 -0.88 -0.93", "W8 -3.93 0.63 -2.37", "O 0.20 1.61 -1.10", "O -5.26 1.57 -1.23", "W 2.42 -1.92 -2.34", "O -4.48 -1.08 -1.24", "W 1.53 0.69 -2.40", "W 4.20 0.72 -2.37", "W -1.32 0.70 -2.38", "W -3.09 -1.99 -2.39", "W 3.20 3.35 -2.38", "W -4.90 -0.62 -4.58", "W 0.49 -4.43 -2.41", "W -1.24 -3.19 -4.61", "W -3.07 1.96 -4.62", "W -4.86 3.21 -2.38", "O 1.91 -3.59 -1.21", "W 0.58 -0.61 -4.55", "W -2.15 -0.62 -4.62", "W -2.14 -4.56 -2.39", "O -2.57 -6.16 -1.21", "W -5.94 -1.83 -2.42", "W -5.80 1.96 -4.57", "W -2.25 3.34 -2.44", "W 1.48 -3.19 -4.56", "O -3.57 -3.63 -1.24"]}, "run_times": ["the ground state of a slab in VASP, in PBEsol and then RPBE and then r²SCAN (77 atoms): 3,289 s on 16 vCPUs (AMD EPYC).", "a core hole of a slab in VASP, in PBEsol and then RPBE and then r²SCAN, 8 runs (77 atoms): 3,118 to 11,576 s each on 16 vCPUs (AMD EPYC, Intel Xeon)."]}